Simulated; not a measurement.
{"formula": "HfSnS3", "space_group": "Pnma", "property": "point defect", "of": {"defect": "Hf vacancy"}, "method": {"name": "HSE06 supercell at one k-point, with the atoms held where r²SCAN+rVV10 left them after a search in PBEsol, and corrected for its size", "program": "VASP 6.6.1, with our DFT code for the band gap and the permittivities, and pydefect 0.10.1 for the correction", "known_error": "This sort of defect wasn't checked systematically, but donors' levels deeper than 0.1 eV were 0.3 eV from measured ones on average, and anion vacancies' 0.5 eV; it binds localised holes less deeply than our study in r²SCAN, by up to 2 eV in the widest gaps."}, "notes": ["Charges from +2 to −4 were calculated, in a supercell of 60 atoms whose images lie 9.9 Å apart. There, at one mean-value k-point, away from Γ, VASP relaxed 45 defect structures with PBEsol, and then, with r²SCAN+rVV10, the best at each charge that the defect held. A relaxation stops, often at its first step in the second functional, once it is predicted to gain under 4 meV more in the first or 8 meV in the second, and that gain is counted. One that runs out of steps may have up to 50 meV left. The size correction (after Kumagai and Oba) uses a static permittivity of 15 to 28 by axis.", "At a charge of −2 or above, the vacancy's holes can bond the anions around it in many ways. So further starting structures brought those anions together, or moved one towards the empty site. The most promising new structures, if any, were also relaxed in r²SCAN+rVV10, and count where it finds them clearly lower. A still lower one isn't ruled out.", "Only the nearest neighbours are listed, so longer bonds may be left out.", "The remaining notes are on the crystal's structure and ground state.", "The gap in r²SCAN+rVV10 is typically 20 to 30% too narrow, by our tests."], "caution": "Some of these results are doubtful; see the notes after them.", "values": {"host_band_gap_eV": 1.67, "stable_charges": [0, -2, -4], "further_charges_may_be_stable": true, "transition_levels": [{"charges": "0/-2", "above_valence_band_eV": 0.62, "below_conduction_band_eV": 1.05}, {"charges": "-2/-4", "above_valence_band_eV": null, "below_conduction_band_eV": null}]}, "structure": {"cell": {"a": 9.232, "b": 3.694, "c": 13.888}, "sites": [["Hf", "4c", 0.1604, 0.25, 0.0498], ["Sn", "4c", 0.0439, 0.25, 0.6712], ["S", "4c", 0.0142, 0.25, 0.8933], ["S", "4c", 0.1723, 0.25, 0.4942], ["S", "4c", 0.2691, 0.25, 0.2158]], "relaxed_in": "r²SCAN+rVV10", "starting_structure": "a measured one from the Crystallography Open Database"}, "ground_state": {"method": "r²SCAN+rVV10", "program": "our DFT code", "energy_above_hull_meV_per_atom": 0, "magnetic_order": "none"}, "notes_on_the_results": {"notes": ["VASP then ran HSE06 on eight of the defect's structures and on the perfect cell, with the atoms held. Those are the states that were stable in r²SCAN or might become so, and the hybrid hasn't tested any other charge. The valence-band top is the perfect cell's highest level, moved by r²SCAN's step from its k-point to the true top, and the gap of 1.7 eV is HSE06's by our DFT code. These values leave out spin–orbit coupling, which hardly changes the ground state's gap.", "A hybrid can put a charge's structures and spins in another order than r²SCAN+rVV10 does, and tends to favour bonds between anions. So any other one that r²SCAN+rVV10 had relaxed was to be repeated too, if by r²SCAN+rVV10's differences of energy it would come within 0.2 eV of being stable in HSE06, or within 0.8 eV where it has more such bonds than r²SCAN+rVV10's choice. That added two runs, at a charge of +2 and 0, but none of them changes the stable states.", "As the Fermi level rises through the gap, the defect's charge goes from 0 to −2, then −4. (0/−2) lies 0.62 eV above the valence-band top and 1.05 eV below the conduction-band bottom. No positive state was found to be stable in the gap (though the crossing (+2/0) lies only 0.02 eV inside the valence band).", "At a charge of −4, its 6 nearest S (at first 2.51 to 2.58 Å away) move by up to 0.2 Å outwards. At a charge of −2, one S atom nearby moves 1.0 Å towards the site, and then has 1 S at 2.10 Å, while one other S atom moves 0.5 Å. At a charge of 0, one S atom nearby moves 1.8 Å towards the site, and then has 2 S at 2.07 to 2.10 Å.", "The study in r²SCAN has these doubts, which the hybrid hasn't tested. With the Fermi level at the valence-band top, Sn on Hf's site and a distant vacancy of Sn together cost 1.0 eV less, so there this vacancy may turn into such a pair.", "Separate calculations, on this crystal or similar ones, suggest that, at a charge of +2, 0, −1 or −2, the vacancy may have a lower structure than this search found, in which an atom of another element has left its own site for the empty one. So the values that this is estimated to change most aren't given, and others may be off by some tenths of an eV. The other values and notes are for the structures that were found, which may persist behind a barrier that wasn't calculated."]}, "run_times": {"this_property": ["Our DFT code, r²SCAN single point, 2 runs (20 atoms): 7 s (20 k-points) and 30 s (84 k-points) on 4 vCPUs (AMD EPYC).", "Our DFT code, r²SCAN single point with band energies, 2 runs (20 atoms, 20 k-points): 11 s (bands at 20 k-points) and 14 s (bands at 92 k-points) on 16 vCPUs (AMD EPYC).", "Our DFT code, HSE06 single point with band energies (20 atoms, 32 k-points, bands at 4 k-points): 3.8 min on 32 vCPUs (AMD EPYC).", "Our DFT code, r²SCAN single point with band energies (20 atoms, 48 k-points, bands at 4 k-points): 32 s on 4 vCPUs (AMD EPYC).", "Our DFT code, r²SCAN DFPT Γ-point phonons, permittivity and Born charges with their ground state (20 atoms, 60 k-points, further k-points of its own for the field's response): 3.5 min on 16 vCPUs (AMD EPYC).", "pydefect, finite-size charge corrections, 57 runs: 2 to 6 s each on 4 vCPUs, summing to 2.5 min.", "Its runs, timed or not, include those on the perfect crystal, and the semilocal search for the defect's structures."]}}